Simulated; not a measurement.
{"formula": "TmPd2Si2", "space_group": "I4/mmm", "property": "phonon spectrum", "method": {"name": "harmonic phonons by finite displacements in r²SCAN", "program": "Our DFT code for the forces and phonopy 4.13 for the interpolation, with our own scripts for the force constants and sums", "known_error": "In our tests on crystals that r²SCAN makes metals without moments, the entropy at 298 K was typically 2% from the measured one and at worst 13% too low (13 crystals), the highest optical frequency at Γ, without any longitudinal shift, typically 4% and at worst 14% (14), and the zone's boundary wasn't tested."}, "notes": ["The force constants are from frozen waves at 10 distinct wavevectors, on a superlattice that is at least 11 Å across.", "The electrons are smeared by 0.15 eV, which weakens any anomaly that comes from the Fermi surface.", "The sums over the modes are given whether or not the crystal survives to each temperature, and leave out anharmonicity, thermal expansion and the electrons' part.", "The sums also lack the part of the 4f electrons that are held in the core.", "The k-points can move a metal's low modes far: in our tests a denser mesh raised one by half in one metal, and made a large imaginary one real in another.", "An instability that the Fermi surface causes between the calculated wavevectors could be missed, as could a weak one to a uniform strain.", "The Debye temperature is that of a Debye spectrum with the same mean frequency, and can lie far from the usual one, which rests on the sound waves.", "The dispersion's lines are in the reciprocal axes of the conventional cell, and run from Γ up to the wave that doubles the primitive cell. A point with * is interpolated, which is least sure for the lowest branches, and can make a real mode imaginary.", "Wavevectors q are in the reciprocal axes of the conventional cell.", "Our tests of these vibrations against measurement had no crystal with a partly filled 4f shell in the core.", "The remaining notes are on the crystal's structure and ground state.", "Tm is calculated as trivalent, with its 4f electrons held in the core, so their moment and levels are left out. Its PAW file is pslibrary's, regenerated with an added f projector that was set by agreement with VASP."], "structure": {"cell": {"a": 4.098, "c": 9.902}, "sites": [["Tm", "2a", 0, 0, 0], ["Pd", "4d", 0, 0.5, 0.25], ["Si", "4e", 0, 0, 0.3842]], "relaxed_in": "r²SCAN", "starting_structure": "a calculated one from the Materials Project"}, "values": {"has_imaginary_modes": false, "highest_frequency_cm-1": 479, "optical_frequencies_at_gamma_cm-1": [98, 103, 103, 120, 144, 144, 279, 292, 292, 303, 303, 467], "frequencies_at_zone_boundary_cm-1": {"q = (0, 0, 1)": [78, 78, 78, 78, 90, 119, 136, 146, 146, 286, 292, 292, 303, 303, 479], "q = (1/2, 1/2, 0)": [81, 83, 86, 96, 105, 122, 122, 147, 188, 274, 296, 298, 313, 317, 441], "q = (1/2, 0, 1/2)": [85, 87, 89, 90, 105, 107, 118, 134, 144, 269, 292, 296, 303, 306, 459]}, "dispersion_cm-1": {"(ζ, 0, 0)": {"ζ = 0": [0, 0, 0, 98, 103, 103, 120, 144, 144, 279, 292, 292, 303, 303, 467], "ζ = 1/4*": [52, 54, 82, 93, 102, 112, 117, 133, 144, 271, 292, 296, 302, 310, 463], "ζ = 1/2": [82, 86, 86, 95, 106, 106, 112, 137, 148, 266, 292, 297, 304, 312, 455], "ζ = 3/4*": [77, 81, 82, 84, 99, 122, 124, 132, 151, 276, 292, 298, 300, 307, 467], "ζ = 1": [78, 78, 78, 78, 90, 119, 136, 146, 146, 286, 292, 292, 303, 303, 479]}, "(ζ, ζ, 0)": {"ζ = 0": [0, 0, 0, 98, 103, 103, 120, 144, 144, 279, 292, 292, 303, 303, 467], "ζ = 1/8*": [37, 39, 63, 95, 104, 110, 116, 134, 148, 275, 293, 293, 304, 306, 465], "ζ = 1/4": [67, 73, 91, 91, 105, 118, 118, 131, 154, 268, 295, 299, 304, 311, 459], "ζ = 3/8*": [85, 88, 88, 89, 99, 117, 122, 152, 172, 270, 297, 300, 308, 316, 447], "ζ = 1/2": [81, 83, 86, 96, 105, 122, 122, 147, 188, 274, 296, 298, 313, 317, 441]}, "(0, 0, ζ)": {"ζ = 0": [0, 0, 0, 98, 103, 103, 120, 144, 144, 279, 292, 292, 303, 303, 467], "ζ = 1/4*": [23, 23, 42, 100, 101, 101, 119, 144, 144, 279, 292, 292, 304, 304, 468], "ζ = 1/2": [45, 45, 75, 96, 96, 106, 120, 144, 144, 281, 291, 291, 304, 304, 472], "ζ = 3/4*": [64, 64, 88, 88, 88, 115, 130, 146, 146, 284, 291, 291, 304, 304, 477], "ζ = 1": [78, 78, 78, 78, 90, 119, 136, 146, 146, 286, 292, 292, 303, 303, 479]}}, "density_of_states": {"bin_width_cm-1": 25, "percent_of_modes": [0, 1, 4, 22, 19, 9, 4, 1, 0, 0, 5, 14, 14, 0, 0, 0, 0, 1, 6, 0]}, "mean_frequency_cm-1": 193, "mean_frequency_by_element_cm-1": {"Tm": 88, "Pd": 132, "Si": 306}, "debye_temperature_of_the_mean_frequency_K": 370, "widest_gap_cm-1": 124, "branch_groups": [{"branches": 9, "range_cm-1": [0, 188], "kinetic_energy_percent": {"Pd": 61, "Tm": 33}}, {"branches": 5, "range_cm-1": [266, 317], "kinetic_energy_percent": {"Si": 90, "Pd": 10}}, {"branches": 1, "range_cm-1": [441, 479], "kinetic_energy_percent": {"Si": 99}}], "zero_point_energy_meV_per_atom": 35.9, "vibrational_free_energy_meV_per_atom": {"50 K": 35, "100 K": 31, "200 K": 13, "298 K": -16, "600 K": -146, "1000 K": -377}, "vibrational_entropy_J_per_K_mol_atoms": {"50 K": 3.6, "100 K": 11.3, "200 K": 23.6, "298 K": 32.4, "600 K": 49.0, "1000 K": 61.5}, "isochoric_heat_capacity_J_per_K_mol_atoms": {"50 K": 7.5, "100 K": 14.6, "200 K": 20.7, "298 K": 22.8, "600 K": 24.4, "1000 K": 24.7}, "isochoric_specific_heat_at_298_K_J_per_g_K": 0.26, "mean_on_site_force_constant_N_per_m": {"Tm": 83, "Pd": 129, "Si": 168}, "rms_displacement_along_one_axis_at_298_K_Å": {"Tm": 0.081, "Pd": 0.079, "Si": 0.076}, "rms_displacement_along_one_axis_at_0_K_Å": {"Tm": 0.034, "Pd": 0.037, "Si": 0.048}, "rms_displacement_by_axis_at_298_K_Å": {"Tm": {"c": 0.081, "perpendicular to c": 0.081}, "Pd": {"c": 0.085, "perpendicular to c": 0.075}, "Si": {"c": 0.073, "perpendicular to c": 0.078}}}, "ground_state": {"method": "r²SCAN", "program": "our DFT code", "energy_above_hull_meV_per_atom": 0, "magnetic_order_without_4f_moments": "none"}, "notes_on_the_results": {"notes": ["The zone's boundary is listed only where a wave doubles the cell. The softest mode there has 95% of its kinetic energy on Tm, and moves the atoms mostly perpendicular to c. Tm moves furthest."]}, "run_times": {"this_property": ["Our DFT code, r²SCAN single point (5 atoms, 1,152 k-points): 18 s on 4 vCPUs (Intel Xeon).", "Our DFT code, r²SCAN single point, 35 runs: from 16 s (5 atoms, 1,152 k-points) to 3.3 min (20 atoms, 288 k-points) on 16 vCPUs, summing to 49 min.", "phonopy, phonon spectrum and thermal properties from given force constants (5 atoms): 2 s on 4 vCPUs (AMD EPYC).", "phonopy, phonon density of states from given force constants (5 atoms): 3 s on 4 vCPUs (AMD EPYC).", "phonopy, phonon dispersion from given force constants (5 atoms): 2 s on 4 vCPUs (AMD EPYC).", "Together these used 13 vCPU-hours."]}}